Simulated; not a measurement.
{"step": "H in the O vacancy → the vacancy + H on a nearby anion, in a cell of charge +1", "site": "a vacancy of O", "place": "6.4 Å into the amorphous InGaZnO₄ from interface 2, amorphous InGaZnO₄ over amorphous SiO₂", "stack": "amorphous SiO₂ on amorphous InGaZnO₄ (model 2)", "series": ["the reactions of one O vacancy (at O65, a vacancy of O) in a stack of amorphous SiO₂ on amorphous InGaZnO₄ (model 2), by the reagent", "the step H in the O vacancy → the vacancy + H on a nearby anion, in a cell of charge +1, at the O vacancy of amorphous InGaZnO₄ in a stack of amorphous SiO₂ on amorphous InGaZnO₄ (model 2), by its depth at interface 2, amorphous InGaZnO₄ over amorphous SiO₂"], "model": "The clean cell has 245 atoms and is 11.0 × 11.0 Å in the plane. It repeats 14 Å of amorphous InGaZnO₄ and 13 Å of amorphous SiO₂, with no vacuum. The periodic stack has 14 Å of amorphous InGaZnO₄ and 13 Å of amorphous SiO₂, with two abrupt interfaces and no hydrogen. Both glasses were melted and quenched together, with walls to keep their cations from mixing, on the learned potential NEP89, and then annealed on the learned potential PET-MAD, while a restraint kept the layers from polarising along the normal. This one was chosen from 8 that r²SCAN relaxed, by their energies, gaps, built-in fields and odd coordinations. r²SCAN aged it by keeping whichever of 280 local disturbances lowered it, and relaxed its atoms and its period at a fixed area. It is one model of many possible local structures.", "method": "Plane-wave PAW DFT in our DFT code, with waves that fade out about a cutoff of 510 eV and end at 561, the one k-point (¼, ¼, ¼) and 0.01 eV of Gaussian smearing. A model of springs sketched routes for this step, with its possible partners and the sides from which they meet. A learned potential followed those, and proposed 4 routes. The meta-GGA r²SCAN took a single point at each one's top, and relaxed the ends of each, with all atoms free in a fixed lattice. It ran a climbing-image nudged elastic band of five inner images on 2 of them, and the one with about the lowest top is given, with a preference for the named bonds and for low ends. The screened hybrid HSE06 then relaxed that route's ends and band again. The values in the double range-separated hybrid HISS are single points on HSE06's structures. A charge's periodic images are removed by this study's own solution of Komsa and Pasquarello's model for layered dielectrics. A band edge is the bulk's in the same functional, lined up by the potential in its layer. Every functional's start, top and end were solved with a search for lower electronic states. This is one step at one site of one model, and another mechanism can be lower. The energies have no vibrations, tunnelling or temperature.", "known_errors": "Against 10 measured activation energies of H₂'s reaction with dangling bonds and of the H's loss, with zero-point terms, HSE06 was 0.35 eV off on average (16% of their size). That missed our marks, but beat predicting no change between like cases. The others' mean misses were: HISS 0.36 eV (17%), r²SCAN 0.39 eV (18%). At the Si and Ge of a channel, its barriers counted from H₂ in the gas were on average 0.33 eV too low (21%), and its energies to free an H atom 0.48 eV too high (18%). Some of the measured barriers count from H₂ dissolved in the oxide, which could move that first error by 0.1 eV (6%) either way. Those are all in Si, SiGe, SiC or SiO₂, and no other material's, passivant's or step's energy was checked. In 162 cases drawn at random, a wider search from another seed found a top over 0.1 eV lower in r²SCAN for 11, by up to 1.05 eV (65% of its barrier). In 124 cases, VASP's r²SCAN barrier on the same structures differed by 0.01 eV on average (0.9%).", "notes": ["The two paths differ in whether In38–O96 changes, so some of the functionals' spread may come from that."], "conventions": "The reaction energy is the end's less the start's. Each is this route's own local minimum, with the reactants or the products side by side, and their lowest form can lie well under it. Atoms keep their numbers in the clean stack, but for added ones and the site's own H, which follow those, and z runs across the layers. Each near atom is given in one periodic image, so a bond may cross the cell's edge. An IAO charge is an atom's charge in our DFT code's intrinsic atomic orbitals. This thin cell's gap is wider than the bulk's, so it can hold a carrier on atoms that it would leave in a thick layer.", "bonds_in_HSE06": {"broken": ["In38–O96", "Zn59–O131", "Zn60–O96", "Zn60–H246"], "formed": ["Zn59–O109", "Zn60–O66", "O96–H246"]}, "barrier_eV": {"HSE06": 1.89, "HISS": 2.18, "r²SCAN": 1.83}, "reverse_barrier_eV": {"HSE06": 1.48, "HISS": 1.57, "r²SCAN": 1.31}, "reaction_energy_eV": {"HSE06": 0.42, "HISS": 0.61, "r²SCAN": 0.52}, "agreement_of_the_functionals": {"spread_of_the_barrier": "0.35 eV, or 19% of HSE06's barrier", "all_give_the_reaction_energy_one_sign": true}, "paths": {"HSE06": {"distance_along_it_angstrom": [0.0, 0.62, 1.31, 1.98, 2.7, 3.47, 4.26], "uncorrected_energy_eV": [0.0, 0.08, 0.76, 1.91, 1.02, 0.57, 0.41], "lengths_angstrom": {"In38–O96": [2.19, 2.21, 2.27, 2.34, 2.36, 2.37, 2.53], "In38–H246": [2.2, 2.1, 2.01, 2.02, 2.35, 2.72, 2.93], "Zn59–O109": [2.65, 2.28, 2.23, 2.21, 2.17, 2.14, 2.11], "Zn59–O131": [2.22, 2.52, 2.58, 2.59, 2.65, 2.75, 2.85], "Zn60–O66": [2.44, 2.4, 2.2, 2.11, 2.04, 2.04, 2.05], "Zn60–O96": [2.11, 2.15, 2.42, 2.45, 2.65, 2.68, 2.66], "Zn60–H246": [1.76, 1.79, 1.77, 1.83, 2.01, 2.06, 2.1], "O96–H246": [2.64, 2.5, 2.07, 1.35, 0.97, 0.98, 1.0]}}, "r²SCAN": {"distance_along_it_angstrom": [0.0, 0.66, 1.34, 1.99, 2.8, 3.64, 4.34], "uncorrected_energy_eV": [0.0, 0.08, 0.76, 1.85, 1.03, 0.61, 0.52], "lengths_angstrom": {"In38–H246": [2.26, 2.19, 2.1, 2.12, 2.48, 2.79, 2.89], "Zn59–O109": [2.65, 2.4, 2.36, 2.34, 2.33, 2.24, 2.14], "Zn59–O131": [2.18, 2.31, 2.34, 2.36, 2.39, 2.52, 2.72], "Zn60–O66": [2.41, 2.39, 2.17, 2.09, 2.04, 2.05, 2.05], "Zn60–O96": [2.11, 2.17, 2.49, 2.51, 2.7, 2.67, 2.67], "Zn60–H246": [1.74, 1.75, 1.71, 1.78, 2.0, 2.07, 2.11], "O96–H246": [2.65, 2.5, 2.07, 1.34, 0.98, 1.0, 1.01]}}}, "hydrogen's_vibrations_in_r²SCAN": {"moving_atoms_with_all_others_held": ["H246"], "harmonic_modes_per_cm": {"start": [714, 901, 1262], "top": ["1424i", 1052, 1302], "end": [979, 1351, 2716]}, "zero_point_energy_to_add_eV": {"barrier": {"H": -0.032, "D": -0.023}, "reverse_barrier": {"H": -0.167, "D": -0.118}, "reaction_energy": {"H": 0.135, "D": 0.095}}}, "rates": {"about": "Estimates as (kT/h) exp(−barrier/kT), with any zero-point term above, and with no entropy or tunnelling. They are for atoms that already lie as at that end, so the supply of a reactant isn't in them. A barrier under 0.15 eV has none, nor has a path with no top between its ends, or an end that is held or that lies over a dip. The isotope ratio is from the harmonic partition functions of the modes above. An error of 0.1 eV is a factor of 18 at 125 °C, and of 6 at 400 °C.", "forward at 125 °C": {"log10_per_second": {"HSE06": -10.6, "HISS": -14.3, "r²SCAN": -9.8}, "spread_in_decades": 4.5, "rate_over_that_with_D_for_every_moving_H": 1.5}, "forward at 400 °C": {"log10_per_second": {"HSE06": -0.8, "HISS": -2.9, "r²SCAN": -0.3}, "spread_in_decades": 2.6, "rate_over_that_with_D_for_every_moving_H": 1.4}, "reverse at 125 °C": {"log10_per_second": {"HSE06": -3.7, "HISS": -4.8, "r²SCAN": -1.5}, "spread_in_decades": 3.3, "rate_over_that_with_D_for_every_moving_H": 4.2}, "reverse at 400 °C": {"log10_per_second": {"HSE06": 3.3, "HISS": 2.6, "r²SCAN": 4.6}, "spread_in_decades": 2.0, "rate_over_that_with_D_for_every_moving_H": 2.4}}, "electrons_in_HSE06": {"gap of amorphous InGaZnO₄, eV": 2.62, "start": {"iao_charges": {"H246": -0.35, "Ga10": 1.04, "Ga3": 0.99, "Zn60": 1.5, "In38": 1.13, "O96": -1.01}}, "top": {"iao_charges": {"H246": 0.04, "Ga10": 1.03, "Ga3": 0.8, "Zn60": 1.46, "In38": 1.05, "O96": -0.93}, "localised orbitals over the valence edge of amorphous InGaZnO₄": [{"eV": 1.37, "spin": "both", "filling": 1.0, "largest_shares": {"H246": 0.22, "O96": 0.19, "Ga3": 0.07, "Zn60": 0.07}}]}, "end": {"iao_charges": {"H246": 0.34, "Ga10": 1.0, "Ga3": 0.85, "Zn60": 1.4, "In38": 0.69, "O96": -0.85}, "localised orbitals over the valence edge of amorphous InGaZnO₄": [{"eV": 1.26, "spin": "both", "filling": 1.0, "largest_shares": {"In38": 0.18, "Zn60": 0.17, "Ga3": 0.08, "O109": 0.07}}]}}, "ends_in_HSE06": {"start": [{"atom": "H246", "bonds_angstrom": {"Zn60": 1.762}}, {"atom": "Ga10", "bonds_angstrom": {"O66": 1.85, "O178": 1.869, "O133": 1.87, "O231": 1.948}, "bond_angles_degrees": [91.4, 97.7, 100.9, 104.5, 114.5, 137.9]}, {"atom": "Ga3", "bonds_angstrom": {"O133": 1.813, "O109": 1.825, "O127": 1.866, "O80": 1.889}, "bond_angles_degrees": [83.8, 98.1, 100.3, 110.8, 119.0, 128.1]}, {"atom": "Zn60", "bonds_angstrom": {"H246": 1.762, "O107": 1.924, "O238": 2.005, "O96": 2.107}, "bond_angles_degrees": [85.8, 91.2, 92.6, 115.4, 118.6, 126.0]}, {"atom": "In38", "bonds_angstrom": {"O85": 2.071, "O71": 2.09, "O109": 2.157, "O96": 2.185, "O84": 2.196}}, {"atom": "O96", "bonds_angstrom": {"Ga5": 1.827, "Zn57": 2.1, "Zn60": 2.107, "In38": 2.185}, "bond_angles_degrees": [86.2, 90.0, 97.0, 118.3, 126.6, 128.8]}], "end": [{"atom": "H246", "bonds_angstrom": {"O96": 0.997}}, {"atom": "Ga10", "bonds_angstrom": {"O178": 1.849, "O133": 1.851, "O66": 1.868, "O231": 1.93}, "bond_angles_degrees": [93.2, 99.9, 104.8, 104.8, 112.5, 134.2]}, {"atom": "Ga3", "bonds_angstrom": {"O133": 1.832, "O109": 1.871, "O127": 1.881, "O80": 1.943}, "bond_angles_degrees": [81.7, 91.8, 94.7, 112.2, 122.7, 125.1]}, {"atom": "Zn60", "bonds_angstrom": {"O107": 2.01, "O238": 2.016, "O66": 2.054, "In38": 2.764}, "bond_angles_degrees": [91.2, 103.5, 110.2, 111.5, 114.5, 122.3]}, {"atom": "In38", "bonds_angstrom": {"O85": 2.092, "O71": 2.155, "O84": 2.201, "O109": 2.378, "Zn60": 2.764}}, {"atom": "O96", "bonds_angstrom": {"H246": 0.997, "Ga5": 1.86, "Zn57": 2.137}, "bond_angles_degrees": [97.6, 108.0, 140.3]}]}, "near_atoms_in_HSE06_angstrom": {"start": {"H246": [-0.49, 0.65, -1.17], "O96": [0.49, -1.09, 0.56], "Zn60": [-1.36, -0.65, -0.36], "In38": [1.55, -0.18, -1.12], "Ga3": [0.22, 2.43, -0.2], "O127": [-0.34, 1.8, 1.46], "O107": [-2.17, -0.29, 1.35], "Ga5": [1.05, -0.69, 2.25], "O109": [1.92, 1.87, -0.57], "O85": [1.07, -2.04, -1.89], "Zn57": [0.29, -3.01, -0.27], "O238": [-1.38, -2.41, -1.33], "Ga19": [-1.92, 1.26, 2.32], "O133": [-1.01, 3.11, -1.35], "O71": [3.35, -0.36, -0.09], "O86": [1.93, 0.99, 2.6], "O66": [-2.98, 0.31, -1.9], "O84": [1.53, 0.66, -3.15], "Ga10": [-2.01, 1.84, -2.28], "Zn59": [3.65, 1.03, 1.25], "O234": [-0.23, -1.25, 3.51], "O75": [2.39, -1.89, 2.6], "In32": [-2.24, -2.02, 2.79], "O105": [-3.13, -2.78, 1.01], "O231": [-0.88, 1.7, -3.85], "Zn48": [-4.22, -0.87, 1.28], "O214": [0.78, -4.27, 1.22], "Zn49": [-2.77, -0.95, -3.54], "In26": [3.46, 0.26, -3.76], "O131": [4.48, 0.4, 3.21]}, "top, those over 0.1 Å from the start": {"H246": [0.0, 0.0, 0.0], "Zn60": [-1.64, -0.64, -0.51], "In38": [1.6, -0.2, -1.23], "Ga3": [0.18, 2.11, -0.17], "O127": [-0.39, 1.77, 1.6], "O109": [2.03, 1.86, -0.5], "Ga19": [-1.98, 1.2, 2.38], "O133": [-0.97, 2.95, -1.35], "Zn59": [3.41, 1.13, 1.07]}, "end, those over 0.1 Å from the start": {"H246": [-0.54, -0.99, 1.05], "O96": [0.38, -1.34, 0.9], "Zn60": [-1.55, -0.49, -0.74], "In38": [1.16, -0.12, -1.18], "Ga3": [0.17, 2.28, -0.17], "O127": [-0.35, 1.71, 1.55], "O107": [-1.99, -0.4, 1.22], "Ga5": [1.14, -0.73, 2.48], "O109": [1.99, 2.0, -0.48], "Zn57": [0.22, -3.12, -0.28], "Ga19": [-1.97, 1.11, 2.36], "O71": [3.04, -0.41, -0.18], "Zn59": [3.28, 1.15, 0.95], "O234": [-0.21, -1.26, 3.63], "O75": [2.46, -1.95, 2.68], "In32": [-2.29, -2.12, 2.79], "Zn49": [-2.81, -0.99, -3.65], "O131": [4.55, 0.36, 3.38]}}, "other_routes_in_r²SCAN": ["Its top lies 0.01 eV under the given one's."], "run_times": ["r²SCAN relaxation in our DFT code (245 atoms): 64 s on 16 vCPUs (AMD EPYC).", "r²SCAN single point with a search for lower states in our DFT code, 4 runs (245 atoms): 119 to 538 s each on 16 vCPUs (AMD EPYC, Intel Xeon).", "sketches of the reaction's routes from a model of springs: 5 s on 2 vCPUs (AMD EPYC).", "searches for saddles and their ends with a learned potential, and not DFT (245 atoms): 34 s on one shared H100.", "r²SCAN single point in our DFT code, 4 runs (245 atoms): 43 to 96 s each on 16 vCPUs (AMD EPYC, Intel Xeon).", "r²SCAN relaxation of a reaction's end in our DFT code, 8 runs (245 atoms): 75 to 191 s each on 16 vCPUs (AMD EPYC, Intel Xeon).", "r²SCAN elastic band in our DFT code, 2 runs (245 atoms): 1,712 to 2,156 s each on 16 vCPUs (Intel Xeon).", "HSE06 relaxation in our DFT code (245 atoms): 499 s on 16 vCPUs (AMD EPYC).", "HSE06 single point with a search for lower states in our DFT code, 4 runs (245 atoms): 35 to 38 s each on one H200.", "HSE06 relaxation of a reaction's end in our DFT code, 2 runs (245 atoms): 18 to 20 s each on one H200.", "HSE06 elastic band in our DFT code (245 atoms): 102 s on one H200.", "HISS single point with a search for lower states in our DFT code, 4 runs (245 atoms): 54 to 70 s each on one H200.", "r²SCAN displacements of hydrogen in our DFT code, 3 runs (245 atoms): 146 to 226 s each on 16 vCPUs (AMD EPYC, Intel Xeon)."]}